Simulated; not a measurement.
{"formula": "Ca3Rh4Sb4", "space_group": "Immm", "property": "optical response and colour of a metal", "method": {"name": "r²SCAN", "program": "dft", "known_error": "In our tests on 21 metals, its reflectance near 633 nm missed the measured one by 4 percentage points in the median, but by 19 to 28 in copper, TiN and AuAl₂, and in an earlier test by 38 in VN."}, "notes": ["The spectrum is that of independent particles, without local fields or spin–orbit coupling. The free electrons' damping isn't calculated, but taken as 0.1 eV. The transitions between bands are smeared by 0.1 eV, and their lifetimes, which would smooth peaks and dips, are left out.", "A reflectance is a flat surface's at normal incidence, and the colour is that of its mirror reflection in daylight. They and ε are means over polarisations. The film is free-standing and has that mean ε, and the sunlight is AM1.5G. The sphere is far smaller than the wavelength, and a value for a range is a mean over photon energy. The dip is the lowest clear local minimum from 390 to 750 nm, and its place is only rough.", "The lowest plasmon is taken as the first energy at which ε₁ rises through zero with an ε₂ under 2, or under 5 if that zero is sharp. The strongest peak of energy loss can lie far higher. Over 8 eV ε₁ often grazes zero, so the plasmon can be many eV wide, and another zero could have counted. Its energy hasn't been tested against measurement."], "structure": {"cell": {"a": 4.367, "b": 7.421, "c": 14.263}, "sites": [["Ca", "2a", 0, 0, 0], ["Ca", "4j", 0.5, 0, 0.374], ["Rh", "8l", 0, 0.3027, 0.3215], ["Sb", "4h", 0, 0.2003, 0.5], ["Sb", "4i", 0, 0, 0.2202]], "relaxed_in": "r²SCAN", "starting_structure": "a calculated one from the Alexandria database"}, "values": {"unscreened_plasma_energy_of_free_electrons_eV": 3.15, "least_unscreened_plasma_energy_over_polarisations_eV": 2.73, "polarisation_of_plasmon_and_onset": "along a", "lowest_plasmon_eV": 15.57, "interband_onset_eV": null, "reflectance_percent": {"450 nm": 44, "550 nm": 45, "633 nm": 44, "650 nm": 45}, "permittivity_at_633_nm": {"ε1": 3.1, "ε2": 14}, "dip_in_reflectance": {"wavelength_nm": 530, "reflectance_percent": 44}, "interband_ε2": {"0.5 eV": 37, "0.75 eV": 27, "1 eV": 22, "1.25 eV": 18, "1.5 eV": 17, "2 eV": 14, "3 eV": 9.3, "5 eV": 6.3}, "colour_CIELAB": {"L*": 73, "a*": -1, "b*": 1, "C*": 1}, "sunlight_absorbed_by_an_opaque_piece_percent": 50, "daylight_through_a_10_nm_film_percent": 31, "width_of_hyperbolic_range_eV": 0.0, "absorption_of_a_small_sphere_in_water_um2_per_um3": {"400 to 700 nm": 19, "700 to 1350 nm": 7.5}, "mean_interband_ε2_from_800_to_2500_nm": 23}, "ground_state": {"method": "r²SCAN", "program": "dft", "energy_above_hull_meV_per_atom": 65, "magnetic_order": "none"}, "notes_on_the_results": {"notes": ["The free electrons' plasma energy is 3.15 eV (3.8 along a, 2.8 along b and 2.7 along c). The plasmon is given for light polarised along a, where the crystal conducts best. That polarisation's ε₁ first rises through zero at 1.21 eV, but with an ε₂ of 12 that is too damped to count as a plasmon. The lowest zero that is sharp, or has little loss, is the plasmon at 15.57 eV.", "For light polarised along a, the ε₂ of the transitions between bands is already over 1 at 0.3 eV, the lowest energy that is looked at, so no onset is given. A clear window, in which it stays under 1 just above the plasmon, is looked for only where the plasmon lies under 5 eV.", "At 633 nm, by axis, ε is 4.4 + 11i along a, 4.5 + 20i along b and 0.61 + 12i along c. Depending on the polarisation, it reflects 38% along a, 51% along b and 44% along c, a contrast of 13 points.", "The absorption of a small sphere of it in water has no strong, clear peak between 0.5 and 5 eV, but rises to 54 μm² per μm³ by 5 eV. The sphere's plasmon needs ε₁ near −3.5 and a small ε₂.", "From 2.50 eV to 3.70 eV, ε₁ is negative for one polarisation and positive for another, and that is the widest of several such stretches. But to count as hyperbolic it has to be larger in size than ε₂ in both, and no such range is 0.05 eV wide. Within that stretch it comes nearest at 3.44 eV, where ε is 1.6 + 11i along a, −2.5 + 8.9i along b and 3.4 + 8.6i along c."]}, "run_times": {"this_property": ["r²SCAN single point with independent-particle optics (11 atoms, 240 k-points, 60-point k-mesh for the optics, 182 bands, k·p interpolation between the k-points): 1.8 min on 4 vCPUs (AMD EPYC)."]}}